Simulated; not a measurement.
{"formula": "Cu9Au2Zn", "space_group": "P4/mmm", "property": "Bader charges", "method": {"name": "r²SCAN, with Bader's analysis of the density", "program": "our DFT code", "known_error": "In our tests on over 100 crystals, our DFT code's and VASP's mean charges of an element differed by 0.01 e in the median, and by about 0.3 e at most, in perchlorates, where our DFT code's match a calculation with all the electrons."}, "notes": ["Sites are numbered by element in the order of the structure's list, and are given only where an element's atoms differ by 0.05 e or more.", "A Bader charge is not an oxidation state: in a salt it's usually smaller, and in an alloy it also counts how the atoms share the space.", "Our own script averages the atoms' charges, and gives any maximum of the density on a bond between two like atoms of a non-metal or metalloid to those atoms.", "Electrons between the atoms, as in an electride, count as an atom's unless the density has a maximum there.", "The values leave out spin–orbit coupling."], "structure": {"cell": {"a": 3.703, "c": 11.09}, "sites": [["Cu", "1a", 0, 0, 0], ["Cu", "2e", 0, 0.5, 0.5], ["Cu", "2g", 0, 0, 0.3282], ["Cu", "4i", 0, 0.5, 0.1582], ["Au", "2h", 0.5, 0.5, 0.33], ["Zn", "1c", 0.5, 0.5, 0]], "relaxed_in": "r²SCAN", "starting_structure": "a calculated one from the Alexandria database"}, "values": {"mean_charges_e": {"Cu": 0.1, "Au": -0.59, "Zn": 0.24}, "charges_of_unlike_sites_e": {"Cu1": -0.07, "Cu2": 0.19, "Cu3": 0.2, "Cu4": 0.06}, "mean_basin_volumes_Å3": {"Cu": 11.6, "Au": 18.0, "Zn": 11.8}}, "ground_state": {"method": "r²SCAN", "program": "our DFT code", "energy_above_hull_meV_per_atom": 9, "magnetic_order": "none"}, "run_times": {"this_property": ["Our DFT code, r²SCAN single point with Bader charges (12 atoms, 588 k-points): 44 s on 4 vCPUs (AMD EPYC)."]}}